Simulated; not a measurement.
{"formula": "CaZnGe", "space_group": "P-6m2", "property": "surface energy and work function", "of": {"face": "(1 0 -1 0)", "terminations": ["half a plane of Ca, with ZnGe2 at 1.22 Å beneath it as cut", "half a plane of Ca, with Zn2Ge at 1.22 Å beneath it as cut"]}, "method": {"name": "r²SCAN on a slab", "program": "dft", "known_error": "In our r²SCAN tests, work functions were 0.2 eV too low on average and up to 0.7 (37 faces of 16 crystals), and five elements' mean surface energies within 21% of measurement; compounds' are untested."}, "notes": ["The surface stress is rough: in our test on one face of a metal, it went from 0.8 to 1.9 N/m with the mesh and the thickness.", "The cut leaves half of one plane on each side, and a face that ends in a whole plane can have very different values.", "The cut breaks 18.6 Ca–Zn (3.22 to 3.24 Å), 14.9 Ca–Ge (3.20 to 3.27 Å) and 5.6 Zn–Ge (2.44 Å) bonds per nm², for the two new faces together.", "The slab's two sides differ, so its energy and stress are their means, and any pair of numbers is in the order of the terminations.", "The slab is bare and stoichiometric. A learned potential (PET-OMat) chose its cut and starting positions, from which r²SCAN relaxed it, with its middle held. A reconstruction may have been missed, and no other thickness was tried."], "caution": "The crystal's structure or ground state is in some doubt; see the notes after the results.", "values": {"mean_surface_energy_J_per_m2": 1.22, "work_function_eV": [2.65, 2.74], "mean_tensile_surface_stress_averaged_over_directions_N_per_m": 0.1, "outer_atoms_move_out_from_slab_middle_A": [{"Ca": {"least": -0.26, "greatest": 0.24}}, {"Ca": -0.23}]}, "structure": {"cell": {"a": 4.229, "c": 12.68}, "sites": [["Ca", "1a", 0, 0, 0], ["Ca", "2g", 0, 0, 0.3347], ["Zn", "1d", "1/3", "2/3", 0.5], ["Zn", "2i", "2/3", "1/3", 0.1663], ["Ge", "1f", "2/3", "1/3", 0.5], ["Ge", "2h", "1/3", "2/3", 0.1718]], "relaxed_in": "r²SCAN", "starting_structure": "a calculated one from the Open Quantum Materials Database", "slab": {"atoms": 54, "thickness_A": 11.0, "surface_cell": {"a": 4.23, "b": 25.36, "gamma": 90.0}}}, "ground_state": {"method": "r²SCAN", "program": "dft", "energy_above_hull_meV_per_atom": 19, "magnetic_order": "none"}, "notes_on_the_results": {"notes": ["Another cut of this face gives 1.21 J/m², as the mean of its two sides.", "The remaining notes are on the crystal's structure and ground state.", "The crystal lies 19 meV per atom above another structure of this formula, one from the Materials Project in space group P6_3/mmc."]}, "run_times": {"this_property": ["The learned potential PET-OMat, first guess at the structure, which DFT may not use (9 atoms): 7 s on 4 vCPUs (AMD EPYC).", "The learned potential PET-OMat, screening and relaxations of candidate slabs, 3 runs (at most 112 atoms): from 65 s (1 face) to 6.0 min (13 faces) on 16 vCPUs (AMD EPYC), summing to 8.8 min.", "r²SCAN relaxation in a fixed cell, 6 runs (cell with vacuum): from 11 s (9 atoms, 81 k-points, 5 steps) to 4.6 min (54 atoms, 18 k-points, 6 steps) on 16 vCPUs, summing to 7.9 min.", "r²SCAN single point, 4 runs (9 atoms): from 23 s (169 k-points, cell with vacuum) to 3.5 min (1,235 k-points) on 4 vCPUs (Intel Xeon), summing to 6.3 min.", "r²SCAN single point, 7 runs: from 30 s (18 atoms, 624 k-points) to 2.4 min (18 atoms, 702 k-points) on 16 vCPUs, summing to 8.1 min.", "Together these used 7.0 vCPU-hours.", "These runs were for 6 cuts of its faces together."]}}